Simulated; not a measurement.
{"material": "amorphous Si₅₅Sr₂₄Na₂₁ oxide", "family": "silicate glasses and oxynitrides", "design": {"base": "Si", "second": "Na", "second_percent": 21, "third": "Sr", "third_percent": 24, "fourth": null, "fourth_percent": 0, "nitrogen": 0}, "nominal_atomic_percent": {"Na": 8.59, "O": 59.1, "Si": 22.49, "Sr": 9.82}, "method": "One cell of this glass, which learned potentials quenched from the melt and DFT then relaxed. One cell's values scatter about the glass's. Springs kept the hot anions from pairing. So fast a quench leaves more disorder than a real glass has, and the composition may really crystallise or unmix. VASP then calculated the cells in r²SCAN+rVV10 at one k-point, without spin. A cell counts as relaxed if no force is over 0.15 eV/Å. A learned potential proposes how the ions follow a strain or a field, and directions in which it slides are pinned. That can leave one cell's modulus a fifth too high. The moduli are Voigt's averages, an upper bound. Neighbours are counted within 1.32 times the cation's usual distance to its three nearest anions, and their means are over the cations. The mean bond length averages each kind of bond's median. The formation energy is from the elements' crystals and molecules, whose runs had their own cutoff and k-meshes, with no correction. The electrons' responses are plain r²SCAN's. The spectrum is of independent electrons on a finer mesh, with the empty bands raised by HSE06's shift. Tauc's line is fitted where α is 30,000 to 200,000 per cm, and no gap is given where it ends well below the cells' lowest transitions. The index is at 633 nm, from ε∞ in a finite field, with that spectrum's dispersion.", "check_against_measurements": {"summary": "Against measurements on dense films and bulk glasses of oxides and oxynitrides, this method's mean error, and its root-mean-square error in a change, were: density 1% low and 5% (45 cases); Young's modulus 18% low and 21% (29 cases); index 1% high and 3% (34 cases); dielectric constant κ 3% low and 37% (76 cases); Tauc gap 13% low and 23% (31 cases, and 1 with no value). Over amorphous materials of all sorts, they were 1% high and 2% for 50 bond lengths, and 1% high and 13% for 53 coordination numbers. No formation energy or thermal conductivity was compared.", "properties": {"density": {"bar": "met", "least_change_taken_as_resolved": "12%"}, "Young's modulus": {"bar": "missed, with an error in a change of 21% (23% among films), against a bar of 11% and 64% for predicting no change", "least_change_taken_as_resolved": "26%"}, "refractive index": {"bar": "missed, with an error in a change of 4.1% among films, against a bar of 3.5% and 19% for predicting no change", "least_change_taken_as_resolved": "7%"}, "dielectric constant κ": {"bar": "missed, with an error in a change of 37% (45% among films), against a bar of 15% and 90% for predicting no change", "least_change_taken_as_resolved": "57%"}, "Tauc gap": {"bar": "missed, with an error in a change of 23%, against a bar of 9% and 39% for predicting no change", "least_change_taken_as_resolved": "26%"}, "mean bond length": {"bar": "missed, with an error in a change of 2.7% among films, against a bar of 2% and 22% for predicting no change", "least_change_taken_as_resolved": "4%"}, "mean coordination number": {"bar": "missed, with an error in a change of 13% (15% among films), against a bar of 10% and 69% for predicting no change", "least_change_taken_as_resolved": "17%"}}}, "atoms_in_the_cell": {"Na": 8, "O": 58, "Si": 22, "Sr": 10}, "density_g_per_cm3": 2.957, "youngs_modulus_gpa": 62.673, "mean_coordination": 4.875, "mean_bond_length_angstrom": 2.11, "formation_energy_ev_per_atom": -2.999, "static_dielectric_constant": 6.185, "refractive_index": 1.551, "tauc_gap_ev": 5.816, "bulk_modulus_gpa": 42.645, "shear_modulus_gpa": 24.968, "electronic_dielectric_constant": 2.37, "hse06_gap_between_levels_at_gamma_ev": 5.257, "failures": [], "structure_from_the_learned_potential": {"cubic_cell_side_angstrom": 11.397, "positions_angstrom": {"Na": [[8.849, 9.266, 9.751], [6.671, 0.24, 1.57], [4.613, 10.481, 3.945], [8.634, 8.478, 5.54], [2.017, 4.964, 5.004], [9.483, 2.595, 2.11], [0.912, 0.62, 3.12], [5.942, 10.521, 9.313]], "O": [[4.36, 4.407, 10.234], [9.457, 1.468, 9.691], [2.821, 9.229, 3.034], [2.41, 10.296, 7.272], [3.187, 1.13, 8.2], [9.273, 3.547, 7.926], [1.988, 3.815, 11.384], [4.999, 1.722, 4.833], [9.811, 5.22, 5.47], [4.406, 7.428, 1.915], [2.676, 2.774, 5.719], [6.672, 11.079, 7.203], [5.538, 5.684, 3.489], [4.485, 0.178, 1.921], [3.593, 3.41, 7.875], [7.958, 1.896, 0.488], [1.156, 1.166, 6.738], [10.005, 0.158, 0.407], [7.201, 5.367, 8.237], [10.857, 7.66, 6.028], [2.107, 0.954, 1.008], [6.393, 5.701, 0.994], [0.044, 4.091, 3.806], [1.24, 11.127, 9.506], [7.689, 10.939, 10.645], [6.205, 3.941, 6.263], [7.265, 7.739, 3.841], [0.559, 10.305, 5.428], [8.811, 4.887, 10.116], [3.862, 4.97, 1.42], [9.052, 9.896, 7.582], [2.797, 0.289, 4.914], [10.324, 6.33, 0.237], [3.054, 2.205, 3.087], [8.85, 1.191, 7.105], [2.391, 6.675, 3.599], [10.576, 3.706, 0.445], [0.523, 5.38, 6.999], [9.836, 8.806, 0.779], [11.3, 4.947, 9.593], [2.353, 5.491, 8.852], [7.115, 2.381, 8.907], [4.644, 7.952, 4.463], [9.016, 10.475, 2.645], [1.019, 7.781, 0.72], [10.893, 8.258, 9.845], [4.775, 5.684, 7.879], [10.212, 1.132, 3.936], [3.78, 10.355, 9.692], [8.508, 10.81, 5.201], [0.237, 10.25, 2.016], [10.541, 6.504, 3.174], [7.642, 1.227, 3.42], [8.775, 4.522, 3.177], [6.334, 6.557, 5.967], [9.588, 6.201, 7.845], [4.299, 2.543, 0.695], [1.126, 3.158, 8.15]], "Si": [[3.504, 1.388, 1.656], [8.852, 0.275, 3.827], [0.977, 4.765, 8.443], [10.293, 4.893, 10.868], [3.483, 7.813, 3.269], [3.786, 4.748, 8.724], [1.714, 11.163, 6.045], [5.099, 5.953, 1.878], [5.993, 7.025, 4.439], [3.532, 3.909, 0.205], [8.213, 11.023, 6.82], [11.017, 7.859, 11.364], [6.117, 5.328, 7.007], [10.556, 6.206, 6.528], [10.158, 10.296, 1.477], [2.344, 2.307, 7.36], [2.669, 11.018, 8.785], [10.151, 5.077, 3.825], [3.444, 1.791, 4.618], [8.602, 2.1, 8.447], [8.734, 4.999, 8.478], [8.646, 0.754, 11.004]], "Sr": [[2.487, 9.899, 0.617], [8.414, 6.84, 1.968], [6.695, 3.333, 3.983], [0.521, 8.516, 3.773], [5.512, 1.767, 7.206], [6.726, 3.672, 10.951], [0.564, 1.781, 10.757], [11.387, 9.369, 7.82], [10.694, 2.564, 5.75], [1.132, 5.451, 1.769]]}}, "structure_relaxed_by_dft": {"cubic_cell_side_angstrom": 11.353, "positions_angstrom": {"Na": [[8.826, 9.155, 9.722], [6.673, 0.178, 1.569], [4.633, 10.497, 3.985], [8.606, 8.414, 5.519], [1.998, 4.97, 5.016], [9.442, 2.559, 2.114], [0.919, 0.656, 3.076], [5.936, 10.396, 9.238]], "O": [[4.358, 4.454, 10.184], [9.426, 1.434, 9.64], [2.82, 9.237, 3.068], [2.425, 10.266, 7.211], [3.179, 1.126, 8.184], [9.248, 3.531, 7.904], [1.977, 3.819, 11.301], [4.968, 1.665, 4.815], [9.721, 5.207, 5.457], [4.4, 7.438, 1.922], [2.67, 2.783, 5.701], [6.617, 11.02, 7.141], [5.511, 5.679, 3.486], [4.497, 0.207, 1.928], [3.582, 3.407, 7.862], [7.923, 1.858, 0.489], [1.152, 1.17, 6.714], [9.99, 0.154, 0.397], [7.146, 5.305, 8.216], [10.81, 7.632, 6.012], [2.121, 0.967, 0.986], [6.363, 5.683, 0.988], [0.035, 4.09, 3.816], [1.226, 11.061, 9.448], [7.673, 10.843, 10.613], [6.157, 3.923, 6.198], [7.25, 7.74, 3.797], [0.511, 10.272, 5.417], [8.761, 4.861, 10.108], [3.826, 4.982, 1.417], [8.997, 9.843, 7.576], [2.722, 0.315, 4.835], [10.304, 6.294, 0.26], [3.061, 2.257, 3.053], [8.793, 1.183, 7.06], [2.388, 6.663, 3.6], [10.538, 3.664, 0.474], [0.486, 5.328, 6.971], [9.825, 8.767, 0.762], [11.234, 4.918, 9.568], [2.331, 5.497, 8.811], [7.08, 2.37, 8.883], [4.64, 7.939, 4.476], [9.003, 10.422, 2.632], [1.051, 7.736, 0.744], [10.899, 8.19, 9.799], [4.736, 5.701, 7.79], [10.188, 1.128, 3.929], [3.773, 10.289, 9.656], [8.493, 10.731, 5.179], [0.273, 10.217, 2.003], [10.475, 6.493, 3.168], [7.613, 1.205, 3.414], [8.717, 4.494, 3.15], [6.377, 6.546, 5.941], [9.524, 6.195, 7.839], [4.305, 2.568, 0.669], [1.121, 3.138, 8.145]], "Si": [[3.516, 1.414, 1.634], [8.832, 0.258, 3.821], [0.959, 4.745, 8.424], [10.247, 4.854, 10.854], [3.477, 7.813, 3.285], [3.774, 4.772, 8.673], [1.688, 11.126, 6.001], [5.073, 5.952, 1.878], [5.992, 7.017, 4.425], [3.52, 3.933, 0.184], [8.169, 10.962, 6.787], [11.01, 7.809, 11.326], [6.096, 5.309, 6.957], [10.486, 6.181, 6.516], [10.147, 10.253, 1.465], [2.34, 2.303, 7.343], [2.669, 10.961, 8.742], [10.08, 5.062, 3.816], [3.417, 1.801, 4.583], [8.567, 2.086, 8.409], [8.687, 4.976, 8.469], [8.619, 0.722, 10.955]], "Sr": [[2.502, 9.86, 0.635], [8.379, 6.829, 1.933], [6.614, 3.301, 3.911], [0.511, 8.49, 3.773], [5.489, 1.761, 7.181], [6.682, 3.633, 10.931], [0.573, 1.774, 10.685], [11.338, 9.354, 7.792], [10.659, 2.574, 5.743], [1.128, 5.411, 1.794]]}}, "run_times": ["melt and quench on the learned potential PET-MAD-S 1.6 (with VASP's single points, to correct its pressure), 6 runs (96 to 104 atoms): 6,501 to 10,949 s each on 4 vCPUs (AMD EPYC).", "r²SCAN+rVV10 relaxation in VASP, 6 runs (96 to 104 atoms): 734 to 2,875 s each on 16 vCPUs (AMD EPYC, Intel Xeon).", "r²SCAN response to a field in VASP, 4 runs (96 to 104 atoms): 829 to 2,419 s each on 16 vCPUs (AMD EPYC, Intel Xeon).", "r²SCAN+rVV10 force constants in VASP, 4 runs (96 to 104 atoms): 996 to 1,432 s each on 16 vCPUs (AMD EPYC, Intel Xeon).", "r²SCAN+rVV10 elastic constants in VASP, with no result: 1,928 s on 16 vCPUs (AMD EPYC).", "HSE06 levels in VASP, 4 runs (96 to 104 atoms): 156 to 210 s each on 16 vCPUs (AMD EPYC, Intel Xeon).", "r²SCAN optical spectrum in VASP, 4 runs (96 to 104 atoms): 607 to 1,099 s each on 16 vCPUs (AMD EPYC, Intel Xeon).", "r²SCAN+rVV10 elastic constants in VASP, 5 runs (96 to 104 atoms): 1,445 to 2,064 s each on 16 vCPUs (AMD EPYC, Intel Xeon).", "r²SCAN response to a field in VASP (again, by damped steps, as the Born charges had missed their sum rule) (98 atoms): 1,410 s on 16 vCPUs (Intel Xeon)."]}